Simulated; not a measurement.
{"material": "CoSi2", "space_group": "Fm-3m (225)", "method": "Plane-wave PAW DFT in our DFT code, on a perfect, fully ordered crystal, which may really be disordered, or stable only at another pressure or temperature. The main method, r²SCAN, relaxed it at 0 K within its space group, and searched its primitive cell for a lower electronic or magnetic state. Its Fermi surface is in r²SCAN, PBEsol, LAK (the meta-GGA of Lebeda, Aschebrock and Kümmel) and HSE06, all from that structure and any moments, with no further search. Spin–orbit coupling is left out unless it's named. The interpolated bands were cut into sheets at a row of energies, for a thermal mean at 295 K, and Chambers's formula was summed over the electrons' semiclassical orbits on them, without magnetic breakdown. Except in any section on phonons, the scattering isn't calculated. Every state is assumed to have either the same mean free path λ or the same relaxation time, whose size then cancels from the weak-field Hall coefficient.", "definitions": "The Hall tensor R is that of E = (R B) × J, and is negative for electrons. Its mean is a third of its trace. The Hall density is 1/|eR|, from that mean, and counts the carriers only for a single round pocket. ρλ is the resistivity times an equal path, and its mean is that of the mean conductivity. The Hall mobility is the size of the mean R over the mean resistivity, so in an anisotropic metal it mixes directions. It's left out where the anisotropy is extreme, or puts it above the mobility for every choice of axes. The ballistic conductance is per area of the named plane. x lies along a, y in the plane of a and b, and z at right angles to both.", "tests": "Our tests, as shares of a Hall tensor's largest component (or of 0.5e-10 m³/C, if that is more), for assumed scattering: in the main method, finer meshes and sheets moved about 4,000 metals' tensors at 0 K by a median 0.3%, about one in 100 by over 10%, and the worst by 56%. Our own sum over the triangles stands in for the orbits where the usual sheets failed, where ρλ differs over tenfold between directions, or where the tensors at 0 and 295 K lie very far apart. In PBEsol, VASP with BoltzTraP2 repeated 131 cells of up to 8 atoms within a median 2.5% for equal paths and 5% for equal times, though a tenth were over about 20% off, and the worst 73%. The finer settings moved the mean transverse magnetoresistance at 100 T nm by a median 0.3% of itself and up to 20%, where it's over 0.001%. HSE06's k-mesh is twice as coarse as the others', and neither it nor the phonons' meshes were tested.", "lab_check": "Our Hall coefficients missed their lab check, which was fixed beforehand for equal paths. In 15 nonmagnetic compounds at room temperature, two of them silicides and none an aluminide, the main method's differed from the measured ones by a median 59%, with one sign wrong, and 5 of 14 elements' signs were wrong too. For equal times the compounds' differed by 57%, with no sign wrong. With the phonons' own scattering they differed by 39%, with no sign wrong, in the 14 that gave a value. Most of the measurements are of films or were read off figures, and three doubtful ones were left out. Other studies of three of our worst misses, which we looked for only afterwards, differ from those used by up to tenfold and lie nearer to ours, so these figures may overstate our errors up to twofold.", "series": ["Wiring metals, liners' compounds and the leading candidates: Hall coefficients", "The Co–Si system: Hall coefficients"], "doubts": ["Some of these results are doubtful; see the notes after them."], "with_the_phonons'_scattering": {"method": "The linearised Boltzmann equation was solved at 295 K, at each functional's own 0 K lattice and without spin–orbit coupling, with harmonic phonons and their couplings from density-functional perturbation theory. It leaves out thermal expansion, anharmonicity, defects and all other scattering. The mean free path is ρλ over the resistivity, averaged over three axes.", "by_method": {"r²SCAN": {"Hall_coefficient_1e-10_m3_C": 2.19, "resistivity_uohm_cm": 8.77, "mean_free_path_nm": 10.6, "Hall_mobility_cm2_V_s": 25.0, "cell_lengths_A": [5.316, 5.316, 5.316]}, "PBEsol": {"Hall_coefficient_1e-10_m3_C": 2.15, "resistivity_uohm_cm": 8.92, "mean_free_path_nm": 10.3, "Hall_mobility_cm2_V_s": 24.0, "cell_lengths_A": [5.312, 5.312, 5.312]}, "RPBE": {"Hall_coefficient_1e-10_m3_C": 2.24, "resistivity_uohm_cm": 10.5, "mean_free_path_nm": 9.03, "Hall_mobility_cm2_V_s": 21.0, "cell_lengths_A": [5.391, 5.391, 5.391]}}, "the_resistivity's_lab_check": "This method missed its lab check. At room temperature the main method differed from the measured phonon-limited resistivities of 10 compounds by a factor of 1.6 on average (7 too low). Studies of one compound can differ by 70%. It differed from 16 less certain values, most of which include defects' resistance, by a factor of 1.9 on average (15 too low)."}, "Hall_coefficient_at_295_K_for_assumed_scattering_1e-10_m3_C": {"r²SCAN": {"equal_mean_free_paths": 2.23, "equal_relaxation_times": 2.33}, "PBEsol": {"equal_mean_free_paths": 2.21, "equal_relaxation_times": 2.3}, "LAK": {"equal_mean_free_paths": 2.24, "equal_relaxation_times": 2.37}, "HSE06": {"equal_mean_free_paths": 2.22, "equal_relaxation_times": 2.2}}, "its_mean_for_equal_paths": {"sign": "All 4 methods with a value have it positive, though they share that assumption.", "range_across_methods_1e-10_m3_C": 0.03, "as_percent_of_their_mean_size": 1.3}, "from_that_mean": {"r²SCAN": {"sign": "as of holes", "Hall_density_1e22_per_cm3": 2.8, "Hall_density_per_atom": 0.351, "Hall_mobility_for_each_nm_of_path_cm2_V_s": 2.39}, "PBEsol": {"sign": "as of holes", "Hall_density_1e22_per_cm3": 2.82, "Hall_density_per_atom": 0.353, "Hall_mobility_for_each_nm_of_path_cm2_V_s": 2.4}, "LAK": {"sign": "as of holes", "Hall_density_1e22_per_cm3": 2.79, "Hall_density_per_atom": 0.349, "Hall_mobility_for_each_nm_of_path_cm2_V_s": 2.38}, "HSE06": {"sign": "as of holes", "Hall_density_1e22_per_cm3": 2.81, "Hall_density_per_atom": 0.352, "Hall_mobility_for_each_nm_of_path_cm2_V_s": 2.39}}, "by_band_in_r²SCAN_for_equal_paths": {"about": "The bands near the Fermi level, upwards in energy, but for those with next to no part. Two that a screw axis sticks together on a face of the zone count as one.", "bands": [{"percent_of_the_conductivity": 14.6, "part_of_the_mean_Hall_coefficient_1e-10_m3_C": 0.497}, {"percent_of_the_conductivity": 30.8, "part_of_the_mean_Hall_coefficient_1e-10_m3_C": 0.79}, {"percent_of_the_conductivity": 54.6, "part_of_the_mean_Hall_coefficient_1e-10_m3_C": 0.942}]}, "magnetoresistance": {"about": "The rise of the resistivity in a field, in % and to no finer than 0.001, for equal paths. It depends only on the field times the path. A mean is over fields and currents along x, y and z. These values have no lab check.", "transverse_mean": {"r²SCAN": {"100 T nm": 0.18, "1000 T nm": 6.9}, "PBEsol": {"100 T nm": 0.21, "1000 T nm": 7.7}, "LAK": {"100 T nm": 0.16, "1000 T nm": 6.2}, "HSE06": {"100 T nm": 0.17, "1000 T nm": 6.6}}, "longitudinal_mean": {"r²SCAN": {"100 T nm": 0.14, "1000 T nm": 5.4}, "PBEsol": {"100 T nm": 0.16, "1000 T nm": 6.1}, "LAK": {"100 T nm": 0.12, "1000 T nm": 4.8}, "HSE06": {"100 T nm": 0.13, "1000 T nm": 4.6}}}, "Fermi_surface": {"r²SCAN": {"rho_lambda_1e-16_ohm_m2": 9.33, "mean_speed_1e5_m_s": 8.18, "ballistic_conductance_1e15_S_m2": {"(001)": 0.79, "(110)": 0.799, "(111)": 0.826}}, "PBEsol": {"rho_lambda_1e-16_ohm_m2": 9.23, "mean_speed_1e5_m_s": 7.85, "ballistic_conductance_1e15_S_m2": {"(001)": 0.803, "(110)": 0.805, "(111)": 0.834}}, "LAK": {"rho_lambda_1e-16_ohm_m2": 9.41, "mean_speed_1e5_m_s": 8.12, "ballistic_conductance_1e15_S_m2": {"(001)": 0.78, "(110)": 0.794, "(111)": 0.819}}, "HSE06": {"rho_lambda_1e-16_ohm_m2": 9.28, "mean_speed_1e5_m_s": 9.97, "ballistic_conductance_1e15_S_m2": {"(001)": 0.783, "(110)": 0.801, "(111)": 0.837}}}, "at_0_K": {"Hall_coefficient_1e-10_m3_C": {"r²SCAN": {"equal_mean_free_paths": 2.23, "equal_relaxation_times": 2.33}}, "largest_change_of_a_component_with_finer_meshes_and_sheets_in_r²SCAN": {"equal_mean_free_paths": {"1e-10_m3_C": 0.002, "percent_of_the_largest_component": 0.1}, "equal_relaxation_times": {"1e-10_m3_C": 0.001, "percent_of_the_largest_component": 0.0}}}, "second_code": {"method": "VASP 6.6.1's PBEsol bands on the same structure, interpolated by BoltzTraP2 and summed at 295 K by our own code. That interpolation converges slowly where bands cross, so its values on a coarser mesh are given too.", "Hall_coefficient_1e-10_m3_C_from_3894_distinct_k_points": {"equal_mean_free_paths": 2.21, "equal_relaxation_times": 2.31}, "Hall_coefficient_1e-10_m3_C_from_1834_distinct_k_points": {"equal_mean_free_paths": 2.21, "equal_relaxation_times": 2.31}, "largest_difference_from_dft's_PBEsol_as_percent_of_its_largest_component": {"equal_mean_free_paths": 0.1, "equal_relaxation_times": 0.2}}, "copper_calculated_likewise": {"Hall_coefficient_at_295_K_1e-10_m3_C": {"with_the_phonons'_scattering": {"r²SCAN": -0.399, "PBEsol": -0.389, "RPBE": -0.477}, "equal_mean_free_paths": {"r²SCAN": -0.357, "PBEsol": -0.358, "LAK": -0.35, "HSE06": -0.375}, "equal_relaxation_times": {"r²SCAN": -0.452, "PBEsol": -0.453, "LAK": -0.444, "HSE06": -0.472}}, "transverse_magnetoresistance_at_100_T_nm_percent": {"r²SCAN": 0.027, "PBEsol": 0.027, "LAK": 0.027, "HSE06": 0.028}}, "structure_in_r²SCAN": {"conventional_cell": {"lengths_A": [5.3155, 5.3155, 5.3155], "angles_deg": [90.0, 90.0, 90.0]}, "primitive_vectors_A": [[0.0, 2.6578, 2.6578], [2.6578, 0.0, 2.6578], [2.6578, 2.6578, 0.0]], "fractional_sites": [["Co", 0.0, 0.0, 0.0], ["Si", 0.25, 0.25, 0.25], ["Si", 0.75, 0.75, 0.75]]}, "notes_on_the_results": {"doubts": ["In HSE06 the program warned of a possible lower state, with a gap or unpaired spins, though true metals can get that warning too. None was searched for."]}, "run_times": ["r²SCAN relaxation of the crystal, with a search for lower electronic states, in our DFT code (3 atoms): 21 s on 16 vCPUs (AMD EPYC).", "r²SCAN Fermi sheets at 295 K, with their orbits in a magnetic field, in our DFT code (3 atoms): 204 s on 16 vCPUs (Intel Xeon).", "r²SCAN Fermi sheets at 0 K, with their orbits in a magnetic field, in our DFT code, 2 runs (3 atoms): 11 to 19 s each on 16 vCPUs (AMD EPYC).", "PBEsol Fermi sheets at 295 K, with their orbits in a magnetic field, in our DFT code (3 atoms): 48 s on 16 vCPUs (AMD EPYC).", "LAK Fermi sheets at 295 K, with their orbits in a magnetic field, in our DFT code (3 atoms): 66 s on 16 vCPUs (Intel Xeon).", "HSE06 Fermi sheets at 295 K, with their orbits in a magnetic field, in our DFT code (3 atoms): 185 s on 16 vCPUs (Intel Xeon).", "r²SCAN phonons and their Hall coefficient, in our DFT code (3 atoms): 1,999 s on 32 vCPUs (Intel Xeon).", "PBEsol relaxation of the crystal, with a search for lower electronic states, in our DFT code (3 atoms): 14 s on 32 vCPUs (AMD EPYC).", "PBEsol phonons and their Hall coefficient, in our DFT code (3 atoms): 473 s on 32 vCPUs (Intel Xeon).", "RPBE relaxation of the crystal, with a search for lower electronic states, in our DFT code (3 atoms): 13 s on 32 vCPUs (AMD EPYC).", "RPBE phonons and their Hall coefficient, in our DFT code (3 atoms): 446 s on 32 vCPUs (Intel Xeon)."]}